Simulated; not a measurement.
{"film": "amorphous In–Ga oxide (In:Ga = 1:5)", "defect": "one added H", "method": "Plane-wave PAW DFT in VASP 6.6.1, with the potentials In_d, Ga_d_GW, Zn, O and H, at 450 eV, in a periodic amorphous cell of about 72 metal atoms, made self-consistent at the one k-point (¼, ¼, ¼). Each run begins with a rough one in PBEsol, which in a charged cell gives a BRMIX warning, as it starts from neutral atoms. Every run is a single point at a structure that r²SCAN relaxed in our DFT code, in a cell that a learned potential had quenched. A defect's structure is a minimum from a search about one site. It needn't be the lowest there, nor its charge the stable one. The cell has one defect for about 100 O, and a uniform background cancels any charge. Its O are matched to the perfect film's by the least movement, which also names any vacant site, and a distance from the defect is from the nearest of that site and its H. The O K edge is the absorption of X-rays by one O's 1s electron, in the dipole approximation, as the mean of three polarisations. The cell is made self-consistent, without spin, with a whole 1s electron or half of one taken from that O and from the cell, in the meta-GGA r²SCAN or LAK. With that density held, the empty levels are found at four special k-points. A line's energy is its level, plus the cost in total energy of the whole hole in the same functional, plus one constant for each method, which puts crystalline ZnO's highest peak at 537.6 eV, the median of seven published spectra, which span 1.1 eV. Lines are Gaussians, 1 eV wide at half height, and there are no vibrations or excitations of a second electron. Everything is for 528 to 548 eV. The edge is where the cross-section first reaches 0.25 Mb, the mean energy is weighted by it, and a peak is a maximum that stands out by 3% of the highest. An initial-state shift is the depth of r²SCAN's 1s level with no hole, less the mean in the perfect cell. For that, the levels of the half of the atoms that lie furthest from the defect are aligned with the perfect cell's. The O is the hydroxyl's, or at a vacancy the one within 4 Å whose level the vacancy changes most, up or down. It's compared with the O at the same site of the perfect film. A film's spectrum would be the mean over all its O. The initial-state shifts aren't corrected for the charged defect's periodic images or background. In, Ga and Zn count as bonded to O within 2.65, 2.35 and 2.5 Å, and to H within 2.45, 2.2 and 2.25, and H to O within 1.3.", "film's_making": "The film is modelled by 8 cubic, periodic and stoichiometric cells of 180 atoms, with no surface and no hydrogen of their own. A learned potential cooled each from a melt, at 10 K/ps from 1,900 to 700 K, at no pressure. r²SCAN relaxed the cells to zero pressure, though a cube keeps a shear stress of about 1 GPa, and aged them: it put a vacancy (neutral, and +2) or a proton at each O, or a hydride beside each metal atom, relaxed, undid that and relaxed again, and kept any form that was over 0.04 eV lower with no O–O or metal–metal bond. A wider search can still find lower ones. A sputtered or ALD film isn't made so, and its structure may differ.", "known_errors": "At three sites in r²SCAN with a whole hole, a 3×3×3 mesh in place of the four k-points changed the cross-section by 1% on average, and moved the edge and peaks by at most 0.1 eV, though a faint peak can come or go. No larger cell was tried, and no second code has repeated a spectrum.", "lab_check": "Six measured peaks of crystalline β-Ga₂O₃, In₂O₃ and Mg(OH)₂ were compared with our nearest ones. On the scale that we had fixed beforehand, from the highest peaks of ZnO and MgO, r²SCAN's with a whole hole were 1.0 eV off on average, or 30% of the peaks' spacing, which misses our bar of 15%. That matched different peaks of MgO, so after seeing the spectra we set the scale here on ZnO alone. On it the miss is 0.5 eV (15%) with a whole hole in either functional, which is no fresh test. Half a hole does as well on the oxides, but gives no separate first peak in the hydroxide. The heights weren't checked, and we found no measured spectrum of a film like these or of a defect.", "series": "O K edges: added H atoms in amorphous In–Ga oxide (In:Ga = 1:5)", "cell": {"name": "cell 6, site 127", "atoms_with_no_defect": "In12 Ga60 O108", "side_Å": 13.13, "film's_density_g/cm³": 5.5}, "charge": "+1", "hydrogen_is": "a hydroxyl", "atoms_within_4_Å_of_the_defect_or_described_below,_by_their_numbers_in_this_cell,_xyz_in_Å": "H 180: 0.00 0.00 0.00; O 144: -0.74 -0.57 -0.46; O 138: 0.79 0.98 0.65; Ga 25: 0.31 2.19 -0.57; Ga 63: -0.17 -2.16 -1.28; In 7: -1.58 -1.45 1.36; Ga 71: 2.43 0.18 0.79; O 145: 2.39 -1.59 0.13; O 132: 1.51 1.60 -1.87; O 103: -0.67 -0.19 2.85; O 94: -1.44 2.56 -0.55; Ga 28: -2.72 1.24 -0.31; O 127: -0.44 -2.99 0.40; O 149: -2.77 0.47 1.35; O 128: 0.37 -1.07 -3.07; O 162: -3.12 0.02 -1.64; O 75: 2.41 0.32 2.64; O 112: -1.03 1.34 -3.25; In 6: -1.78 -0.63 -3.26; Ga 44: -2.08 0.95 3.00; Ga 67: 0.99 -0.46 3.66; O 104: 1.36 -3.11 -1.75; O 136: -1.72 -2.53 -2.30; O 73: 1.30 -2.24 2.84; Ga 41: 2.12 -2.92 1.40; In 2: 0.96 0.87 -3.73", "O": "atom 144", "is": "a hydroxyl's O", "neighbours_(and_how_many_O_each_metal_has)": "Ga at 1.87 Å (5 O), In at 2.19 Å (6 O); H at 1.040 Å", "from_the_defect_Å": 1.04, "in_the_perfect_film": "Ga at 1.86 Å (5 O), Ga at 1.87 Å (4 O), In at 2.22 Å (6 O)", "moved_from_there_Å": 0.13, "initial-state_shift_in_r²SCAN_eV": -0.09, "of_which_the_change_from_the_perfect_film_eV": 0.19, "absorption_in_the_perfect_film": {"cross-section_in_Mb_at_every_0.5_eV_from_528_eV": {"r²SCAN, whole hole": "0.00 0.00 0.00 0.00 0.00 0.00 0.00 0.02 0.07 0.18 0.39 0.69 1.06 1.25 1.07 0.84 0.72 0.71 0.78 0.97 1.06 0.97 0.83 0.66 0.54 0.51 0.50 0.45 0.37 0.28 0.27 0.31 0.33 0.35 0.37 0.37 0.33 0.31 0.34 0.36 0.34", "r²SCAN, half a hole": "0.00 0.00 0.00 0.00 0.00 0.01 0.02 0.05 0.10 0.20 0.34 0.51 0.78 1.01 1.07 1.00 0.84 0.75 0.86 1.10 1.18 1.22 1.16 0.94 0.79 0.76 0.72 0.60 0.44 0.35 0.36 0.38 0.40 0.44 0.46 0.42 0.38 0.39 0.42 0.39 0.36", "LAK, whole hole": "0.00 0.00 0.00 0.00 0.00 0.00 0.01 0.03 0.08 0.18 0.38 0.68 1.05 1.24 1.07 0.84 0.70 0.69 0.76 0.95 1.02 0.91 0.78 0.63 0.51 0.49 0.49 0.45 0.36 0.28 0.27 0.30 0.33 0.34 0.36 0.36 0.33 0.30 0.34 0.35 0.32"}, "peaks_in_eV_(and_Mb)": {"r²SCAN, whole hole": "534.5 (1.25), 537.9 (1.06), 545.2 (0.38)", "r²SCAN, half a hole": "535.0 (1.07), 538.6 (1.22), 544.9 (0.46), 547.0 (0.42)", "LAK, whole hole": "534.5 (1.24), 537.8 (1.03), 545.3 (0.37)"}, "edge_eV": {"r²SCAN, whole hole": 532.69, "r²SCAN, half a hole": 532.68, "LAK, whole hole": 532.71}, "mean_energy_eV": {"r²SCAN, whole hole": 538.67, "r²SCAN, half a hole": 539.08, "LAK, whole hole": 538.66}}, "absorption_with_the_defect": {"cross-section_in_Mb_at_every_0.5_eV_from_528_eV": {"r²SCAN, whole hole": "0.00 0.00 0.00 0.00 0.00 0.00 0.00 0.01 0.03 0.08 0.18 0.37 0.61 0.87 0.93 0.71 0.56 0.53 0.51 0.56 0.76 1.03 1.04 0.95 1.08 1.28 1.15 0.90 0.71 0.52 0.41 0.41 0.43 0.43 0.47 0.51 0.47 0.39 0.34 0.30 0.29", "r²SCAN, half a hole": "0.00 0.00 0.00 0.00 0.00 0.00 0.01 0.02 0.04 0.09 0.19 0.31 0.48 0.72 0.89 0.83 0.69 0.56 0.52 0.59 0.76 0.86 0.84 0.76 0.79 0.91 1.05 1.25 1.29 1.03 0.81 0.68 0.59 0.61 0.69 0.69 0.61 0.52 0.46 0.40 0.37", "LAK, whole hole": "0.00 0.00 0.00 0.00 0.00 0.00 0.00 0.01 0.03 0.07 0.16 0.32 0.56 0.83 0.95 0.76 0.58 0.53 0.51 0.55 0.72 0.99 1.03 0.93 1.03 1.22 1.13 0.90 0.70 0.52 0.41 0.40 0.41 0.42 0.47 0.51 0.47 0.41 0.34 0.30 0.29"}, "peaks_in_eV_(and_Mb)": {"r²SCAN, whole hole": "534.8 (0.95), 538.7 (1.08), 540.5 (1.28), 545.5 (0.51)", "r²SCAN, half a hole": "535.1 (0.89), 538.6 (0.87), 541.8 (1.32), 545.2 (0.71)", "LAK, whole hole": "534.9 (0.95), 538.8 (1.05), 540.6 (1.23), 545.5 (0.51)"}, "edge_eV": {"r²SCAN, whole hole": 533.21, "r²SCAN, half a hole": 533.27, "LAK, whole hole": 533.32}, "mean_energy_eV": {"r²SCAN, whole hole": 539.8, "r²SCAN, half a hole": 540.43, "LAK, whole hole": 539.84}}, "change_from_the_perfect_film_eV": {"edge": {"r²SCAN, whole hole": 0.51, "r²SCAN, half a hole": 0.58, "LAK, whole hole": 0.61}, "mean energy": {"r²SCAN, whole hole": 1.13, "r²SCAN, half a hole": 1.35, "LAK, whole hole": 1.18}}, "run_times": ["r²SCAN ground state, with core levels and field gradients, in VASP, 2 runs (180 to 181 atoms): 546 to 748 s each on 16 vCPUs (Intel Xeon).", "r²SCAN single point with a core hole, and its absorption at that density, in VASP, 2 runs (180 to 181 atoms): 2,047 to 2,804 s each on 16 vCPUs (AMD EPYC, Intel Xeon).", "r²SCAN single point with half a core hole, and its absorption at that density, in VASP, 2 runs (180 to 181 atoms): 2,289 to 3,304 s each on 16 vCPUs (AMD EPYC).", "LAK single point with a core hole, and its absorption at that density, in VASP, 2 runs (180 to 181 atoms): 3,197 to 3,534 s each on 16 vCPUs (AMD EPYC).", "LAK ground state, with core levels and field gradients, in VASP, 2 runs (180 to 181 atoms): 712 to 721 s each on 16 vCPUs (Intel Xeon)."]}